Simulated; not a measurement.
{"formula": "SrZnF4", "space_group": "I4_1/a", "property": "point defect", "of": {"defect": "interstitial H"}, "method": {"name": "r²SCAN supercell at one k-point, searched from several starting structures in PBEsol, corrected for its size, and set against HSE06's band edges", "program": "VASP 6.6.1, with our DFT code for the band edges and the permittivity, and pydefect 0.10.1 for the correction", "known_error": "Hydrogen's levels were 0.07 eV from measured ones on average in eight semiconductors, though in wide gaps it came out deep where a shallow state is also seen; formation energies were 0.5 eV off for Schottky and Frenkel pairs, nearly all in halides, and a like calculation of neutral oxygen vacancies was 0.8 eV off."}, "notes": ["Charges from +1 to −1 were calculated, in a supercell of 60 atoms whose images lie 10.4 Å apart. There, at one mean-value k-point, away from Γ, VASP relaxed eleven defect structures with PBEsol, and then, with r²SCAN, the best at each charge that the defect held. A relaxation stops, often at its first step in the second functional, once it is predicted to gain under 4 meV more in the first or 8 meV in the second, and that gain is counted. One that runs out of steps may have up to 50 meV left. The size correction (after Kumagai and Oba) uses a static permittivity of 8.0 to 11.6 by axis.", "Only its likeliest places were calculated, so a lower one may have been missed. Only the nearest neighbours are listed, so longer bonds may be left out. HSE06 often makes so wide a gap too narrow, by a few tenths of an eV or, in the widest, by over 2 eV, so levels may lie further from one edge or both than is given, and one just inside the true gap may be missed. The edges' error also passes into the formation energies of charged states, and of those with a shallow or localised carrier.", "The remaining notes are on the crystal's structure and ground state.", "The gap of a halide in r²SCAN is typically 25 to 35% too narrow, by our tests."], "caution": "Some of these results are doubtful; see the notes after them.", "structure": {"origin_choice": 2, "cell": {"a": 5.445, "c": 11.635}, "sites": [["Sr", "4a", 0, 0.25, 0.125], ["Zn", "4b", 0, 0.25, 0.625], ["F", "16f", 0.1638, -0.0036, 0.7103]], "relaxed_in": "r²SCAN", "starting_structure": "a measured one from the Crystallography Open Database"}, "values": {"host_band_gap_eV": 7.6, "stable_charges": [1, -1], "transition_levels": [{"charges": "+1/-1", "above_valence_band_eV": 5.29, "below_conduction_band_eV": 2.31}], "formation_energy_with_fermi_level_at_valence_band_top_eV": {"+1": -3.39, "-1": 7.2}, "formation_energy_with_fermi_level_in_mid_gap_eV": 0.42, "growth_for_these_energies": {"favours_the_defect": "most", "chemical_potentials_from_elements_at_0_K_eV": {"H": -0.71}, "in_equilibrium_with": ["H₂ gas at 1000 K and 1 bar"]}}, "ground_state": {"method": "r²SCAN", "program": "our DFT code", "energy_above_hull_meV_per_atom": 17, "magnetic_order": "none"}, "notes_on_the_results": {"notes": ["Aligned by the mean electrostatic potential, HSE06's valence-band top lies 1.23 eV below r²SCAN's, and its conduction-band bottom 0.48 eV above r²SCAN's, whose gap is 5.89 eV with the supercell's settings. Unless it is said below, a deep level stays put while those edges move, so its depth changes by that edge's shift.", "The level (+1/−1) takes more than one electron at once (negative U), and there the charge 0 lies 1.44 eV higher.", "At a charge of +1, it has 2 F at 1.13 to 1.16 Å. At a charge of −1, it has 2 Zn at 1.71 to 1.77 Å, and 2 F atoms have moved 0.9 Å away from it.", "With the Fermi level at the valence-band top, the formation energy is 3.35 eV at a charge of 0. By these runs that charge is never stable.", "H₂ is taken as no richer than at 1000 K and 1 bar, and all else is at 0 K. Steam and hydrogen's other gaseous compounds are counted only as solids at 0 K, so in a crystal that hydrogen reduces easily the true formation energy is higher. With the Fermi level less than 3.39 eV above the valence-band top, or less than 0.41 eV below the conduction-band bottom, its energy is below zero, so it would form until it had pushed the Fermi level back.", "Another form of this crystal is 2 meV per atom lower, so this one may be unstable to a distortion that this supercell can't hold."]}, "run_times": {"this_property": ["Our DFT code, r²SCAN single point (12 atoms, 75 k-points): 8 s on 4 vCPUs (AMD EPYC).", "Our DFT code, HSE06 single point with band energies (12 atoms, 32 k-points, bands at 1 k-point): 25 s on 16 vCPUs (AMD EPYC).", "Our DFT code, r²SCAN single point with band energies (12 atoms, 128 k-points, bands at 4 k-points): 9 s on 4 vCPUs (AMD EPYC).", "Our DFT code, r²SCAN DFPT Γ-point phonons, permittivity and Born charges with their ground state (12 atoms, 75 k-points, further k-points of its own for the field's response): 16 s on 16 vCPUs (AMD EPYC).", "pydefect, finite-size charge corrections, 11 runs: 2 to 3 s each on 4 vCPUs (AMD EPYC), summing to 27 s.", "Its runs, timed or not, include those on the perfect crystal, and any on an element, but not those behind its hull of competing phases."]}}